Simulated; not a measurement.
{"formula": "HfSn2", "space_group": "Cmcm", "property": "Bader charges", "method": {"name": "r²SCAN, with Bader's analysis of the density", "program": "our DFT code", "known_error": "In our tests on over 100 crystals, our DFT code's and VASP's mean charges of an element differed by 0.01 e in the median, and by about 0.3 e at most, in perchlorates, where our DFT code's match a calculation with all the electrons."}, "notes": ["Sites are numbered by element in the order of the structure's list, and are given only where an element's atoms differ by 0.05 e or more.", "A Bader charge is not an oxidation state: in a salt it's usually smaller, and in an alloy it also counts how the atoms share the space.", "Our own script averages the atoms' charges, and gives any maximum of the density on a bond between two like atoms of a non-metal or metalloid to those atoms.", "Electrons between the atoms, as in an electride, count as an atom's unless the density has a maximum there.", "The values leave out spin–orbit coupling."], "structure": {"cell": {"a": 4.135, "b": 15.732, "c": 4.192}, "sites": [["Hf", "4c", 0, 0.1037, 0.25], ["Sn", "4c", 0, 0.4336, 0.25], ["Sn", "4c", 0, 0.7499, 0.25]], "relaxed_in": "r²SCAN", "starting_structure": "a calculated one from the Alexandria database"}, "values": {"mean_charges_e": {"Hf": 1.29, "Sn": -0.65}, "charges_of_unlike_sites_e": {"Sn1": -0.82, "Sn2": -0.47}, "mean_basin_volumes_Å3": {"Hf": 17.0, "Sn": 25.6}}, "ground_state": {"method": "r²SCAN", "program": "our DFT code", "energy_above_hull_meV_per_atom": 57, "magnetic_order": "none"}, "notes_on_the_results": {"notes": ["The remaining notes are on the crystal's structure and ground state.", "The crystal lies 57 meV per atom above another structure of this formula, one from the Materials Project in space group P6_222."]}, "run_times": {"this_property": ["Our DFT code, r²SCAN single point with Bader charges (6 atoms, 672 k-points): 50 s on 4 vCPUs (Intel Xeon)."]}}